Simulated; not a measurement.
{"formula": "Ba2AsSe3Br", "space_group": "Pnma", "property": "point defect", "of": {"defect": "N on Se's site", "site": ["Se", "8d", 0.209, 0.0017, 0.4175]}, "method": {"name": "DD-RSH-CAM supercell at one k-point, with the atoms held where r²SCAN+rVV10 left them after a search in PBEsol, and corrected for its size", "program": "VASP 6.6.1, with our DFT code for the band gap and the permittivities, and pydefect 0.10.1 for the correction", "known_error": "Four deep acceptors' levels were 0.4 to 1.2 eV deeper than measured."}, "notes": ["Charges from +1 to −1 were calculated, in a supercell of 56 atoms whose images lie 12.3 Å apart. There, at one mean-value k-point, away from Γ, VASP relaxed eleven defect structures with PBEsol, and then, with r²SCAN+rVV10, the best at each charge that the defect held. A relaxation stops, often at its first step in the second functional, once it is predicted to gain under 4 meV more in the first or 8 meV in the second, and that gain is counted. One that runs out of steps may have up to 50 meV left. The size correction (after Kumagai and Oba) uses a static permittivity of 9 to 25 by axis. Of two sites it is on the one that is lowest at a charge of −1, by 0.01 eV in PBEsol. Its other charges were started only there, and on another site its levels may differ.", "Only the nearest neighbours are listed, so longer bonds may be left out.", "The remaining notes are on the crystal's structure and ground state.", "The gap in r²SCAN+rVV10 is typically 20 to 30% too narrow, by our tests."], "caution": "Some of these results are doubtful; see the notes after them.", "structure": {"cell": {"a": 12.281, "b": 7.091, "c": 9.993}, "sites": [["Ba", "4c", 0.1291, 0.25, 0.1421], ["Ba", "4c", 0.1592, 0.25, 0.6901], ["As", "4c", 0.4117, 0.25, 0.9715], ["Se", "4c", 0.395, 0.25, 0.2089], ["Se", "8d", 0.209, 0.0017, 0.4175], ["Br", "4c", 0.4479, 0.25, 0.6081]], "relaxed_in": "r²SCAN+rVV10", "starting_structure": "a calculated one from the Open Quantum Materials Database"}, "values": {"host_band_gap_eV": 3.18, "stable_charges": [1, 0, -1], "transition_levels": [{"charges": "+1/0", "above_valence_band_eV": 0.34, "below_conduction_band_eV": 2.83}, {"charges": "0/-1", "above_valence_band_eV": 1.57, "below_conduction_band_eV": 1.61}]}, "ground_state": {"method": "r²SCAN+rVV10", "program": "our DFT code", "energy_above_hull_meV_per_atom": 0, "magnetic_order": "none"}, "notes_on_the_results": {"notes": ["VASP then ran DD-RSH-CAM on three of the defect's structures and on the perfect cell, with the atoms held. Those are the states that were stable in r²SCAN or might become so, and the hybrid hasn't tested any other charge. The valence-band top is the perfect cell's highest level, moved by r²SCAN's step from its k-point to the true top, and the gap of 3.2 eV is DD-RSH-CAM's by our DFT code. DD-RSH-CAM's share of exact exchange falls from 100% at short range to 19% at long range, which is the inverse of the crystal's electronic permittivity, and is half way between at 0.4 Å.", "As the Fermi level rises through the gap, the defect's charge goes from +1 to 0, then −1. (+1/0) lies 0.34 eV above the valence-band top and 2.83 eV below the conduction-band bottom. (0/−1) lies 1.57 eV above the valence-band top and 1.61 eV below the conduction-band bottom.", "Counting from the valence-band top, the study from r²SCAN+rVV10's energies, in HSE06's gap of 2.6 eV, has (+1/0) at 0.11 eV; (0/−1) at 0.94 eV. That puts (+1/0) 2.48 eV and (0/−1) 1.65 eV below HSE06's conduction-band bottom.", "At a charge of −1, it has 1 As at 1.75 Å and 2 Ba at 2.85 to 2.97 Å, where Se had 1 As at 2.38 Å and 2 Ba at 3.31 Å, and lies 0.6 Å off the site. At a charge of 0, with one unpaired electron and 69% of the atoms' spin on one N, it has 1 As at 1.76 Å and 2 Ba at 3.03 to 3.09 Å, where Se had 1 As at 2.38 Å and 2 Ba at 3.31 Å, and lies 0.6 Å off the site. At a charge of +1, it has 1 As at 1.71 Å and 2 Ba at 3.05 to 3.13 Å, where Se had 1 As at 2.38 Å and 2 Ba at 3.31 Å, and lies 0.6 Å off the site, and one As atom has moved 0.7 Å towards the defect's site.", "At a charge of +1, DD-RSH-CAM leaves a force of 1.5 eV/Å, net of any in the perfect cell, on an atom, so that state might gain up to some tenths of an eV by relaxing."]}, "run_times": {"this_property": ["Our DFT code, r²SCAN DFPT permittivity and Born charges with their ground state (28 atoms, 24 k-points, 72-point k-mesh for the density and further k-points of its own for the field's response): 7.6 min on 16 vCPUs (Intel Xeon).", "Our DFT code, RPA@r²SCAN dielectric matrix at one q-point with its ground state (28 atoms, 2 k-points, 3,630 empty bands, 100 eV screening cutoff): 11 min on 16 vCPUs (Intel Xeon).", "Our DFT code, DD-RSH-CAM single point (28 atoms, 12 k-points): 4.9 min on 32 vCPUs (Intel Xeon).", "Our DFT code, DD-RSH-CAM's screened stand-in single point with band energies (28 atoms, 12 k-points, bands at 3 k-points): 5.9 min on 32 vCPUs (Intel Xeon).", "Our DFT code, r²SCAN single point (28 atoms, 12 k-points): 19 s on 4 vCPUs (Intel Xeon).", "Our DFT code, r²SCAN single point (28 atoms, 54 k-points): 11 s on 16 vCPUs (AMD EPYC).", "Our DFT code, r²SCAN single point with band energies, 3 runs (28 atoms): from 14 s (24 k-points, bands at 4 k-points) to 52 s (12 k-points, bands at 49 k-points) on 16 vCPUs (Intel Xeon), summing to 99 s.", "Our DFT code, HSE06 single point with band energies (28 atoms, 12 k-points, bands at 3 k-points): 6.1 min on 32 vCPUs (Intel Xeon).", "Our DFT code, r²SCAN DFPT Γ-point phonons, permittivity and Born charges with their ground state (28 atoms, 24 k-points, 72-point k-mesh for the density and further k-points of its own for the field's response): 9.6 min on 16 vCPUs (Intel Xeon).", "Our DFT code, r²SCAN DFPT Γ-point phonons with their ground state (28 atoms, 72 k-points): 7.7 min on 16 vCPUs (Intel Xeon).", "pydefect, finite-size charge corrections, 11 runs: 2 to 3 s each on 4 vCPUs, summing to 24 s.", "Its runs, timed or not, include those on the perfect crystal, and the semilocal search for the defect's structures."]}}